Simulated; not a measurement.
{"formula": "SrGa2Si2O8", "space_group": "P2_1/c", "property": "refractive index and optical absorption", "method": {"name": "r²SCAN by independent particles, moved to HSE06's gap, without excitons, local fields, phonons or spin–orbit coupling", "program": "dft", "known_error": "In our tests on 54 crystals with direct gaps over 1.2 eV, it missed the refractive index measured below the gap by 3% on average, while Abbe numbers were about a quarter too high, and absorption near the edge was often only half the measured."}, "notes": ["The remaining notes are on the crystal's structure and ground state.", "The gap in r²SCAN is typically 20 to 30% too narrow, by our tests."], "caution": "The crystal's structure or ground state is in some doubt; see the notes after the results.", "values": {"refractive_index_at_long_wavelengths": 1.61, "electronic_permittivity": 2.59, "refractive_index_at_589_nm": 1.62, "birefringence_at_long_wavelengths": 0.009, "birefringence_at_589_nm": 0.01, "abbe_number": 66, "onset_of_direct_absorption_at_1_per_μm_eV": 6.69, "onset_above_band_gap_eV": 0.73, "onset_of_direct_absorption_at_10_per_μm_eV": 7.28, "direct_absorption_at_589_nm_per_μm": 0, "efficiency_of_an_ideal_solar_cell_0.5_μm_thick_by_direct_absorption_percent": 0.0}, "structure": {"cell": {"a": 8.406, "b": 9.512, "c": 9.01, "beta": 90.72}, "sites": [["Sr", "4e", 0.2484, 0.0865, 0.1113], ["Ga", "4e", 0.0731, 0.6902, 0.0534], ["Ga", "4e", 0.4305, 0.0747, 0.7282], ["Si", "4e", 0.0595, 0.0817, 0.7435], ["Si", "4e", 0.4463, 0.7008, 0.062], ["O", "4e", 0.0115, 0.0689, 0.3098], ["O", "4e", 0.0593, 0.6285, 0.6232], ["O", "4e", 0.0635, 0.1932, 0.6074], ["O", "4e", 0.2365, 0.0741, 0.8197], ["O", "4e", 0.2747, 0.6441, 0.0067], ["O", "4e", 0.4261, 0.1965, 0.5727], ["O", "4e", 0.4382, 0.6363, 0.6193], ["O", "4e", 0.4842, 0.0985, 0.3058]], "relaxed_in": "r²SCAN", "starting_structure": "a calculated one from the Materials Project"}, "ground_state": {"method": "r²SCAN", "program": "dft", "energy_above_hull_meV_per_atom": 0, "magnetic_order": "none"}, "notes_on_the_results": {"notes": ["Every transition is moved up by 1.20 eV, which makes the least direct gap 5.97 eV, as in HSE06. That is also its band gap.", "The transition across r²SCAN's least direct gap, at Γ, is forbidden or nearly so: its Kane energy 2|p|²/m is under 0.01 eV. The first transition at that point whose mean Kane energy is 1 eV or more lies 0.85 eV higher.", "Direct absorption that is under 1 per μm, but can still matter in a thick piece, begins at the least direct gap of 5.97 eV.", "Some polarisation reaches 1 per μm at 6.63 eV, and at 6.83 eV all of them do, a spread of 0.20 eV. The first polarisation lies at 14° from c and the last at 18° from a, 58° apart.", "The onsets share the error of HSE06's gap. In our tests on crystals other than halides to which it gave 4 to 6 eV, HSE06 missed 14 measured band gaps by 0.4 eV on average, nearly always too narrow, and 28 edges of absorption by as much, either way.", "The remaining notes are on the crystal's structure and ground state.", "Learned potentials relaxed some other structures of this formula and put them higher, and DFT didn't calculate them, so one may still be lower."]}, "run_times": {"this_property": ["HSE06 single point with band energies (52 atoms, 8 k-points, bands at 4 k-points): 45 s on 32 vCPUs (AMD EPYC).", "r²SCAN single point with independent-particle optics, 2 runs (52 atoms, 24 k-points): 37 s (1 k-point for the optics, 117 empty bands) and 17 min (174 empty bands) on 16 vCPUs (AMD EPYC).", "Together these used 5.2 vCPU-hours."]}}